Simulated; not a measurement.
{"formula": "UPdIn", "space_group": "P-62m", "property": "orbital make-up of the electronic states", "method": {"name": "r²SCAN, with Löwdin's projections of the states", "program": "our DFT code", "known_error": "In our tests on 61 crystals, our DFT code and VASP agreed within 0.05 eV on a centre and 1 point on a share nine times in ten, but another choice of orbitals often changes a share by 10 to 60% of itself, and typically moves a centre by 0.1 eV, or by 0.3 for an early metal's d and 0.7 for a metal's p."}, "notes": ["Our DFT code projects the states on free atoms' orbitals, made orthogonal by Löwdin's method, and our own script averages over energy, so counts and shares are approximate.", "A shell's centre is the mean energy of the middle 80% of its filled states, over all its element's atoms, and its marks are the means around their 10% and 90% points. Its count includes its share of the bonds, so a formally empty shell has one too.", "Energies are from the Fermi level, and states are counted down to −12 eV, or −17 for U 6d, In 5s and In 5p. A shell may have gaps between its marks, so its centre is a mean and needn't be a level. Weight in a distant band can pull a mark far out, and the centre too.", "In reality the 5f states of U are much changed by spin–orbit coupling and by correlation, which are left out, so their figures are only a rough guide.", "Densities of states are of both spins, and are converged to about 5%, except beside narrow peaks and in dips. Those at the Fermi level are averaged over about 0.1 eV, so beside a steep edge they take in its tail.", "The rest of the states lies in shells that aren't named, such as most elements' outer s, or in no orbital, as between the atoms. Most metals' empty p shells aren't projected on, so their neighbours' counts and shares take in part of that weight.", "The d shell of U is wide enough to take in part of the neighbours' states, so its weight in the filled states and at the Fermi level can be too high.", "These states are calculated without spin–orbit coupling, which would split In 5p.", "The remaining notes are on the crystal's structure and ground state.", "A partly filled 5f shell has several states in r²SCAN, and a calculation can end in one that is up to 0.1 eV per atom above the lowest, with another gap and another ranking of the magnetic orders. In our tests, r²SCAN's volumes for metals with moments on uranium ran from 4% too small to 7% too large.", "DFT can miss strong correlation in the 5f bands of uranium, so the real states at the Fermi level may be quite different.", "r²SCAN can give a metal moments that are too large, or that the real one lacks, and can choose the wrong order."], "caution": "The crystal's structure or ground state is in some doubt; see the notes after the results.", "values": {"filled_shells": {"U 6d": {"electrons_per_atom": 2.5, "centre_eV": -2.52, "lower_mark_eV": -5.7, "upper_mark_eV": -0.4}, "U 5f": {"electrons_per_atom": 3.0, "centre_eV": -0.53, "lower_mark_eV": -1.8, "upper_mark_eV": -0.2}, "Pd 4d": {"electrons_per_atom": 9.1, "centre_eV": -3.67, "lower_mark_eV": -4.4, "upper_mark_eV": -2.7}, "In 5s": {"electrons_per_atom": 1.1, "centre_eV": -5.79, "lower_mark_eV": -7.8, "upper_mark_eV": -1.9}, "In 5p": {"electrons_per_atom": 2.0, "centre_eV": -2.45, "lower_mark_eV": -5.4, "upper_mark_eV": -0.4}}, "states_at_the_fermi_level_per_eV_per_atom": 0.73, "mean_states_per_eV_per_atom_in_ranges_from_the_fermi_level": {"−1.5 to 0 eV": 1.13, "−0.3 to 0 eV": 1.11, "0 to 0.3 eV": 0.79, "0 to 1.5 eV": 1.25}, "shares_at_the_fermi_level_percent": {"U 5f": 53, "U 6d": 19, "In 5p": 16, "Pd 4d": 6, "In 5s": 1, "the rest": 4}, "states_at_the_fermi_level_per_eV_per_atom_of_its_element": {"U 6d": 0.42, "U 5f": 1.16, "Pd 4d": 0.13, "In 5s": 0.025, "In 5p": 0.35}}, "structure": {"cell": {"a": 7.533, "c": 4.12}, "sites": [["U", "3f", 0.4169, 0, 0], ["Pd", "1a", 0, 0, 0], ["Pd", "2d", "1/3", "2/3", 0.5], ["In", "3g", 0.7515, 0, 0.5]], "relaxed_in": "r²SCAN", "starting_structure": "a calculated one from the Materials Project"}, "ground_state": {"method": "r²SCAN", "program": "our DFT code", "energy_above_hull_meV_per_atom": 0, "magnetic_order": "antiferromagnetic"}, "notes_on_the_results": {"notes": ["Within 1.5 eV of the Fermi level the density of states, per eV and atom and averaged over about 0.1 eV, is highest (2.46) at +1.20 eV. Within 1.5 eV of the Fermi level it is lowest (0.44) at +0.65 eV.", "The remaining notes are on the crystal's structure and ground state.", "The ground state's moments on uranium are the spins alone, without the orbital moments that spin–orbit coupling brings. The real moments on uranium, and their order, may be quite different, and in many such metals they vanish.", "In its magnetic order, a distortion shifts atoms by up to 0.01 Å, which is averaged out in the structure that is given.", "Spin–orbit coupling takes the ground state's density of states at the Fermi level from 0.73 to 0.88 per eV per atom. So large a change may come from a sharp peak, and is then unreliable."]}, "run_times": {"this_property": ["Our DFT code, r²SCAN single point with density of states (18 atoms, 6×6×6 k-mesh, 10×10×10 k-mesh for the density of states, spin-polarised): 6.5 min on 16 vCPUs (AMD EPYC)."]}}